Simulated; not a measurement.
{"title": "Dissociative adsorption, on bare cubic TaN(100), distorted: B₂H₆ dissociates at its B–H bond", "sort": "dissociative adsorption", "process": "Steps of this sort occur in chemical vapour and atomic layer deposition. These molecules and this surface are one of many combinations that were calculated for comparison, and need not be a working process.", "equation": "B₂H₆ → H* + B₂H₅*", "notation": "A star marks what is bound to the surface.", "surface": "bare cubic TaN(100), distorted", "molecules": ["B₂H₆, diborane"], "series": [{"series": "on several surfaces: B₂H₆ dissociates at its B–H bond", "what_changes": "the surface", "here": "bare cubic TaN(100), distorted"}], "method": {"slab": "The slab was cut from the bulk crystal, with 3 atomic layers. The lowest is held at the bulk's places. The best arrangements from annealing with the learned potential PET-MAD-S were at most 0.01 eV lower in DFT. The cell has r²SCAN+rVV10's own lattice constants. Real cubic TaN has vacancies. This perfect, thin slab distorts, which lifts one top N in four and lowers the energy by about 0.17 eV for each top Ta. That pattern is this cell's, not a measured one, and an adsorbate can change it. For this record DFT relaxed all but the 32 held atoms of the slab's 96 (Ta₄₈N₄₈), in a periodic cell of 12.41 by 12.41 Å at 90° (1.54 nm²) that is 22.5 Å high.", "dft": "Plane-wave PAW DFT in our DFT code, with a cutoff of 510 eV (around which the plane waves fade out), a 3×3 mesh of k-points centred on Γ, Gaussian smearing of 0.2 eV and a dipole correction. Each gas is one molecule in a box, at the same cutoff. Structures were converged on r²SCAN+rVV10's own forces, to 0.03 eV/Å unless a doubt says otherwise, by our optimiser, in which a learned potential only chooses the next point. Each energy is then a single point with a search for lower electronic states, magnetic ones included. The values in rev-vdW-DF2 and RPBE are such single points on r²SCAN+rVV10's structures, and not those methods' own minima or saddles. RPBE has no dispersion term, so can put a state that dispersion binds, as it does a large adsorbed molecule, far too high.", "search": "Paths were searched with the potential PET-MAD (PET-MAD-S 1.6, learned from r²SCAN without spin), with D3(BJ) added. From 8 choices of reacting atoms it relaxed 216 poses with the bonds half made, tried to climb from 29 of them to saddles, and drove the bonds from 20 other starts, and found 16 paths, repeats included. The choices were of these sorts: with the molecule's B brought to an N atom bonded to five Ta, and its H to a Ta atom bonded to five N; over one Ta atom; with the molecule's B brought to a Ta atom bonded to five N, and its H to a Ta atom bonded to five N. A second learned potential made 139 further searches for saddles and relaxed 200 poses of the adsorbed gas. The path that is given began as the second potential's proposal. 8 of the lowest paths were then tried in DFT. The record gives one that runs downhill from the gas if there is one, and otherwise the lowest, preferring those without side reactions. Each saddle has a negative curvature in DFT, and was followed down on both sides. A lower path, or another reaction altogether, may exist. Any barrier between the gas and the path's start wasn't searched for in DFT.", "zero_point_terms": "They are harmonic, from the vibrations of 14 atoms at and around the reacting bonds, with all the others held. Each is for r²SCAN+rVV10's own states, and needn't suit a method whose value is between others.", "warnings": "The optimiser's points go through the program's interface for dynamics, which can warn of a trajectory's energy whenever the search jumps to an unrelated structure. A real change of electronic state at a given structure shows against its single point, and is then listed as a doubt."}, "known_errors": ["This sort of step missed our check against measurements. Against 10 barriers from the gas to the dissociation of H₂, CH₄ and NH₃ on elemental metals, derived from experiments, r²SCAN+rVV10 was off by 0.34 eV on average (55% of their mean size), and too low in 9. Of 24 differences over 0.3 eV between those cases, r²SCAN+rVV10 had the right sign in 24, and was off by 0.26 eV (35%) on average. Most of the references are for a rigid face, where ours relaxes. That of H₂ on Ru is on the way in from the gas, where ours is a later saddle. No precursor was checked.", "In 97 random steps of this kind, searched with one potential, a second search with twice the tries found a path more than 0.1 eV lower, or one with no barrier, in 16, where barriers averaged 0.9 eV. Three slower ones hadn't ended, and neither search can find a mechanism that wasn't among its routes.", "On our structures, mostly of non-metals, VASP's single points repeated 133 of r²SCAN+rVV10's barriers to 0.008 eV on average (1% of their mean size), and 159 reaction energies to 0.012 eV (1%). A finer k-mesh moved such values by under 0.01 eV on average (under 1%), and by 0.17 eV at most.", "This face's energies depend on the slab's thickness. Molecules and reactions weren't tested so. ", "Energies are electronic ones, extrapolated to no smearing, with no zero-point, thermal or entropy terms and no spin–orbit coupling. They hold for this slab and coverage, and the slab's size wasn't varied for this case."], "doubts": ["Some of these results are doubtful; see the notes after them."], "reacting_bonds": {"site_and_mechanism": "over one Ta atom", "bonds_to_break": ["B97–H98"], "pairs_that_the_search_drew_together": ["B97–Ta74", "H98–Ta74"]}, "outcome": "One saddle was found on the path.", "values": [{"quantity": "barrier", "definition": "The energy of the saddle less that of the adsorbed complex. The path itself starts 0.12 eV above the latter, and no barrier between those two was calculated.", "eV": {"r²SCAN+rVV10": 0.46, "rev-vdW-DF2": 0.59, "RPBE": 0.43}, "agreement": "The slab's 2 methods with dispersion span 0.13 eV, or 28% of r²SCAN+rVV10's value.", "zero_point_term_to_add_eV": {"r²SCAN+rVV10": -0.08}}, {"quantity": "saddle's energy from the gas", "definition": "The energy of the saddle less that of the reactants apart. It's negative where the saddle lies below the gas's level.", "eV": {"r²SCAN+rVV10": -0.26, "rev-vdW-DF2": -0.03, "RPBE": 0.68}, "agreement": "The slab's 2 methods with dispersion agree on the sign, and span 0.23 eV, or 88% of r²SCAN+rVV10's value. RPBE, without dispersion, has the opposite sign to r²SCAN+rVV10.", "zero_point_term_to_add_eV": {"r²SCAN+rVV10": -0.07}}, {"quantity": "reverse barrier", "definition": "The energy of the saddle less that of the path's end.", "eV": {"r²SCAN+rVV10": 0.13, "rev-vdW-DF2": 0.12, "RPBE": 0.2}, "agreement": "The slab's 2 methods with dispersion span 0.01 eV, or 8% of r²SCAN+rVV10's value.", "zero_point_term_to_add_eV": {"r²SCAN+rVV10": -0.04}}, {"quantity": "largest rise", "definition": "Each method's own largest rise from one state to a later one, between the reactants and the products, among the states that it calculated. In r²SCAN+rVV10 it's from the adsorbed complex to the saddle.", "eV": {"r²SCAN+rVV10": 0.46, "rev-vdW-DF2": 0.59, "RPBE": 0.68}, "agreement": "The slab's 2 methods with dispersion span 0.13 eV, or 28% of r²SCAN+rVV10's value.", "zero_point_term_to_add_eV": {"r²SCAN+rVV10": -0.08}}, {"quantity": "adsorption energy", "definition": "The energy of the adsorbed complex less that of the reactants apart. It's negative where the gas binds, before it reacts. Only places near the reacting sites were searched.", "eV": {"r²SCAN+rVV10": -0.71, "rev-vdW-DF2": -0.62, "RPBE": 0.25}, "agreement": "The slab's 2 methods with dispersion agree on the sign, and span 0.09 eV, or 13% of r²SCAN+rVV10's value. RPBE, without dispersion, has the opposite sign to r²SCAN+rVV10.", "zero_point_term_to_add_eV": {"r²SCAN+rVV10": 0.01}}, {"quantity": "reaction energy", "definition": "The energy of the path's end less that of the reactants apart. It's negative where the step releases energy. The product is the minimum in which this path ends, and may not be the lowest.", "eV": {"r²SCAN+rVV10": -0.39, "rev-vdW-DF2": -0.15, "RPBE": 0.48}, "agreement": "The slab's 2 methods with dispersion agree on the sign, and span 0.24 eV, or 62% of r²SCAN+rVV10's value. RPBE, without dispersion, has the opposite sign to r²SCAN+rVV10.", "zero_point_term_to_add_eV": {"r²SCAN+rVV10": -0.03}}, {"quantity": "reaction energy to the lowest product found"}], "rate_constants": {"about": "log₁₀ of rates in s⁻¹ over one saddle at one site, by harmonic transition-state theory. Each takes its method's energies, and r²SCAN+rVV10's quantum vibrations of the atoms that the zero-point terms cover, with those under 50 cm⁻¹ raised to that. The spread is that of the methods with dispersion. It isn't the whole error, since tunnelling, other paths, anharmonic motion and the other atoms' entropy are left out. None is given where a barrier is too low for the theory, or from a molecule that the method binds by under 3kT. They haven't been checked against measurements, and aren't rates of growth or etching.", "tables": [{"of": "From the gas over the saddle. It's for a free site and an ideal gas at 1 Torr, and holds while adsorbed molecules mostly desorb again. None is given where they would mostly fill the site.", "rates": [{"celsius": 100, "log10_per_second": {"r²SCAN+rVV10": null, "rev-vdW-DF2": 2.7, "RPBE": -7.0}}, {"celsius": 200, "log10_per_second": {"r²SCAN+rVV10": 4.8, "rev-vdW-DF2": 2.4, "RPBE": -5.2}, "spread_in_decades": 2.4}, {"celsius": 300, "log10_per_second": {"r²SCAN+rVV10": 4.3, "rev-vdW-DF2": 2.3, "RPBE": -4.0}, "spread_in_decades": 2.0}, {"celsius": 400, "log10_per_second": {"r²SCAN+rVV10": 3.9, "rev-vdW-DF2": 2.2, "RPBE": -3.1}, "spread_in_decades": 1.7}]}, {"of": "From the adsorbed complex over the saddle. The molecule can desorb instead, so this doesn't rank gases by how readily they react.", "rates": [{"celsius": 100, "log10_per_second": {"r²SCAN+rVV10": 7.7, "rev-vdW-DF2": 5.9, "RPBE": null}, "spread_in_decades": 1.8}, {"celsius": 200, "log10_per_second": {"r²SCAN+rVV10": 8.8, "rev-vdW-DF2": 7.4, "RPBE": null}, "spread_in_decades": 1.4}, {"celsius": 300, "log10_per_second": {"r²SCAN+rVV10": 9.6, "rev-vdW-DF2": 8.4, "RPBE": null}, "spread_in_decades": 1.2}, {"celsius": 400, "log10_per_second": {"r²SCAN+rVV10": 10.1, "rev-vdW-DF2": 9.1, "RPBE": null}, "spread_in_decades": 1.0}]}, {"of": "Backwards from the path's end over the saddle.", "rates": [{"celsius": 100, "log10_per_second": {"r²SCAN+rVV10": 11.3, "rev-vdW-DF2": 11.5, "RPBE": 10.4}, "spread_in_decades": 0.2}, {"celsius": 200, "log10_per_second": {"r²SCAN+rVV10": 11.6, "rev-vdW-DF2": 11.8, "RPBE": 10.9}, "spread_in_decades": 0.2}, {"celsius": 300, "log10_per_second": {"r²SCAN+rVV10": 11.8, "rev-vdW-DF2": 11.9, "RPBE": 11.2}, "spread_in_decades": 0.1}, {"celsius": 400, "log10_per_second": {"r²SCAN+rVV10": 12.0, "rev-vdW-DF2": 12.1, "RPBE": 11.4}, "spread_in_decades": 0.1}]}]}, "notes": ["In rev-vdW-DF2 the atoms' moments differ much from r²SCAN+rVV10's in the surface before the step, the saddle, the path's end and the adsorbed complex.", "In RPBE the atoms' moments differ much from r²SCAN+rVV10's in the surface before the step, the saddle, the path's end and the adsorbed complex."], "states": {"about": "All of these are r²SCAN+rVV10's, unless a key names another method. An atom's number is its place in the cell, and a bonded neighbour is any atom within about 1.3 times the sum of the covalent radii, which at a saddle can be a mere contact. Energies count from the surface before the step, with any arriving gas far away. An imaginary wavenumber is from DFT's curvature along a direction that the optimiser's model gave, so its size is a lower limit. Stiff vibrations are the harmonic ones above 1300 cm⁻¹, of the atoms around the reacting bonds alone. Atoms' moments are Hirshfeld's. Where a molecule has no bound empty level, its LUMO is a state of its box. A d band's centre is taken from 10 eV below the Fermi level to 5 eV above. The dipole is the whole cell's, and is positive where its positive end is on top.", "in_order": [{"state": "the surface before the step", "is": "a minimum", "bonded_neighbours_Å": {"Ta74": "N58 2.12, N90 2.15, N89 2.19, N86 2.20, N85 2.38"}, "bader_charges_e": {"Ta74": 1.82}, "moments_muB": {"cell": 0.12, "Ta74": -0.01}, "work_function_eV": 3.34, "d_band_centres_from_the_fermi_level_eV": {"Ta74": -0.02}, "dipole_e_Å": 0.33}, {"state": "the arriving gas", "is": "a molecule of B₂H₆", "lengths_Å": {"B97–H98": 1.19}, "stiff_vibrations_per_cm": [1714, 1884, 2027, 2184, 2597, 2612, 2690, 2705], "bonded_neighbours_Å": {"B97": "H100 1.19, H98 1.19, H103 1.31, H99 1.31, B101 1.75", "H98": "B97 1.19"}, "bader_charges_e": {"B97": 1.89, "H98": -0.61}, "homo_lumo_gap_eV": {"r²SCAN+rVV10": 6.54}}, {"state": "the adsorbed complex", "is": "a minimum off the path, the lowest that was found with the gas whole, which may lie at another site", "energy_eV": -0.71, "lengths_Å": {"B97–H98": 1.22, "H98–Ta78": 2.06, "H104–Ta77": 2.06}, "stiff_vibrations_per_cm": [1477, 1560, 1996, 2116, 2396, 2422, 2667, 2679], "bonded_neighbours_Å": {"Ta77": "H104 2.06, N61 2.20, N93 2.20, N89 2.22, N96 2.23, N92 2.33, B101 2.83", "Ta78": "H98 2.06, N62 2.20, N93 2.20, N89 2.22, N94 2.23, N90 2.34, B97 2.82", "B97": "H100 1.19, H98 1.22, H99 1.32, H103 1.33, B101 1.77, Ta78 2.82", "H98": "B97 1.22, Ta78 2.06", "H104": "B101 1.22, Ta77 2.06"}, "bader_charges_e": {"Ta77": 1.85, "Ta78": 1.84, "B97": 1.79, "H98": -0.67, "H104": -0.67, "sum over the atoms from the gas": -0.29}, "moments_muB": {"cell": 0.59, "Ta77": 0.0, "Ta78": 0.01, "B97": 0.02, "H98": 0.0, "H104": 0.0}, "work_function_eV": 3.28, "dipole_e_Å": 0.45, "other_bonds_since_the_reactants": "Ta77–B101, Ta77–H104, Ta78–B97 and Ta78–H98 formed"}, {"state": "the path's start", "is": "a minimum", "energy_eV": -0.59, "lengths_Å": {"B97–H98": 1.26, "B97–Ta74": 2.53, "H98–Ta74": 2.01}, "other_bonds_since_the_reactants": "Ta75–B97 and Ta75–H100 formed, and Ta34–N93, Ta36–N95 and Ta41–N88 parted"}, {"state": "the saddle", "is": "a saddle", "energy_eV": -0.26, "lengths_Å": {"B97–H98": 1.8, "B97–Ta74": 2.26, "H98–Ta74": 1.8}, "imaginary_wavenumber_per_cm": 361, "bonded_neighbours_Å": {"Ta74": "H98 1.80, N90 2.21, N85 2.25, N86 2.30, N89 2.37, N58 2.43, B97 2.26", "B97": "H100 1.28, H99 1.36, H103 1.37, B101 1.78, Ta74 2.26, Ta75 2.56", "H98": "Ta74 1.80"}, "bader_charges_e": {"Ta74": 1.89, "B97": 1.01, "H98": -0.36, "sum over the atoms from the gas": -0.68}, "moments_muB": {"cell": -0.66, "Ta74": 0.0, "B97": 0.0, "H98": 0.0}, "work_function_eV": 3.57, "dipole_e_Å": 0.17, "other_bonds_since_the_reactants": "Ta75–B97 and Ta75–H100 formed, and Ta34–N93 and Ta36–N95 parted"}, {"state": "the path's end", "is": "a minimum", "energy_eV": -0.39, "lengths_Å": {"B97–H98": 2.38, "B97–Ta74": 2.3, "H98–Ta74": 1.77}, "bonded_neighbours_Å": {"Ta74": "H98 1.77, N90 2.16, N86 2.20, N85 2.30, N89 2.40, N58 2.60, B97 2.30", "B97": "H100 1.26, H99 1.31, H103 1.32, B101 1.75, Ta74 2.30, Ta75 2.53", "H98": "Ta74 1.77"}, "bader_charges_e": {"Ta74": 2.04, "B97": 0.96, "H98": -0.43, "sum over the atoms from the gas": -0.8}, "moments_muB": {"cell": -1.02, "Ta74": -0.02, "B97": 0.0, "H98": 0.0}, "work_function_eV": 3.56, "dipole_e_Å": 0.19, "other_bonds_since_the_reactants": "Ta75–B97 and Ta75–H100 formed, and Ta34–N93, Ta36–N95 and N58–Ta74 parted"}]}, "structures": {"about": "Positions in Å of the reacting groups and the atoms that hold them, with the vacuum along +z. The slab is periodic in its plane, so two bonded atoms may be printed a cell apart. The minima and saddles are r²SCAN+rVV10's.", "the path's start": "N58 10.86 7.57 8.12; Ta74 10.81 7.92 10.32; Ta75 10.82 10.70 10.32; N85 9.34 6.22 10.57; N86 9.02 9.31 10.43; N89 12.43 6.20 10.35; N90 12.53 9.30 10.27; B97 10.70 9.31 12.43; H98 11.25 8.20 12.27; H99 9.38 9.32 12.58; H100 11.26 10.43 12.26; B101 9.62 9.33 13.86; H102 9.26 10.38 14.28; H103 10.91 9.32 13.82; H104 9.25 8.28 14.30", "the saddle": "N58 10.85 7.59 8.18; Ta74 10.87 7.90 10.59; Ta75 10.82 10.68 10.28; N85 9.36 6.24 10.58; N86 9.06 9.30 10.36; N89 12.45 6.15 10.34; N90 12.54 9.31 10.28; B97 10.53 9.25 12.38; H98 11.70 7.90 12.18; H99 9.23 9.35 12.75; H100 10.91 10.47 12.28; B101 9.68 9.18 13.94; H102 9.53 10.19 14.57; H103 10.94 9.07 13.68; H104 9.29 8.13 14.33", "the path's end": "N58 10.84 7.61 8.20; Ta74 10.87 7.94 10.78; Ta75 10.81 10.73 10.25; N85 9.34 6.24 10.52; N86 9.15 9.27 10.39; N89 12.45 6.19 10.33; N90 12.52 9.25 10.32; B97 10.78 9.50 12.46; H98 11.16 7.16 12.34; H99 9.79 9.30 13.30; H100 10.76 10.75 12.25; B101 10.73 9.51 14.22; H102 10.67 10.57 14.75; H103 11.74 9.39 13.37; H104 10.75 8.49 14.83"}, "notes_on_the_results": {"doubts": ["The program warned of the electronic state or energy of the lowest product (changed order, unconfirmed state).", "By the path's start, Ta34–N93, Ta36–N95 and Ta41–N88 parted too. The equation doesn't show that, and the energies include it.", "Another proposed path, which might be lower, came to nothing in DFT. It reacted in another way first.", "The program warned of the electronic state or energy of the path's start (changed order, unconfirmed state).", "The program warned of the electronic state or energy of the saddle (changed order, unconfirmed state).", "The program warned of the electronic state or energy of the path's end (changed order, unconfirmed state).", "The program warned of the electronic state or energy of the adsorbed complex (changed order, unconfirmed state)."]}, "run_times": ["search for the step's paths with the learned potential PET-MAD and D3(BJ) (104 atoms): 3,470 s on 16 vCPUs (AMD EPYC).", "first guesses at the step's saddles with the learned potential PET-MAD and D3(BJ) (104 atoms): 283 s on 16 vCPUs (Intel Xeon).", "searches for saddles and their ends with a learned potential, and not DFT, 3 runs (104 atoms): 15 to 210 s each on one shared H100.", "turning groups about their bonds, with no energies: 3 s on 4 vCPUs (Intel Xeon).", "relaxations with a learned potential, and not DFT, 2 runs (104 atoms): 24 to 32 s each on one shared H100.", "checks of the proposed structures with the learned potential PET-MAD and D3(BJ), 2 runs (104 atoms): 24 to 285 s each on 8 vCPUs (AMD EPYC, Intel Xeon).", "r²SCAN+rVV10 relaxation in our DFT code, with the learned potential PET-MAD choosing the steps (96 atoms): 618 s on 16 vCPUs (AMD EPYC).", "a run of our DFT code that needed more memory (96 atoms): 10,564 s on 16 vCPUs (AMD EPYC).", "r²SCAN+rVV10 single point in our DFT code, with a search for lower electronic states, 11 runs (96 to 104 atoms): 1,959 to 5,303 s each on 32 vCPUs (AMD EPYC, AMD EPYC 9755, Intel Xeon, Intel Xeon 6975P-C).", "r²SCAN+rVV10 relaxation of a molecule in our DFT code, with the learned potential PET-MAD choosing the steps (8 atoms): 33 s on 8 vCPUs (Intel Xeon).", "r²SCAN+rVV10 single point of a molecule in our DFT code, with a search for lower electronic states (8 atoms): 34 s on 8 vCPUs (Intel Xeon).", "r²SCAN+rVV10 search for saddles and their ends in our DFT code, with the learned potential PET-MAD choosing the steps (104 atoms): 50,047 s on 32 vCPUs (AMD EPYC).", "r²SCAN+rVV10 relaxation in our DFT code, with the learned potential PET-MAD choosing the steps, 7 runs (104 atoms): 3,420 to 9,507 s each on 32 vCPUs (AMD EPYC, Intel Xeon).", "search for the lowest product with the learned potential PET-MAD and D3(BJ) (104 atoms): 304 s on 16 vCPUs (AMD EPYC).", "rev-vdW-DF2 single point in our DFT code, with a search for lower electronic states, 2 runs (96 to 104 atoms): 356 to 372 s each on 32 vCPUs (AMD EPYC).", "RPBE single point in our DFT code, with a search for lower electronic states, 2 runs (96 to 104 atoms): 631 to 1,690 s each on 32 vCPUs (AMD EPYC, AMD EPYC 9755).", "rev-vdW-DF2 single point of a molecule in our DFT code, with a search for lower electronic states (8 atoms): 20 s on 8 vCPUs (AMD EPYC).", "RPBE single point of a molecule in our DFT code, with a search for lower electronic states (8 atoms): 12 s on 8 vCPUs (AMD EPYC).", "rev-vdW-DF2 single points on 3 structures in our DFT code, with a search for lower electronic states (104 atoms): 2,726 s on 32 vCPUs (AMD EPYC 9755).", "RPBE single points on 3 structures in our DFT code, with a search for lower electronic states (104 atoms): 5,924 s on 32 vCPUs (AMD EPYC).", "r²SCAN+rVV10 force constants by finite differences in our DFT code, 3 runs (104 atoms): 7,390 to 11,479 s each on 32 vCPUs (AMD EPYC, Intel Xeon).", "r²SCAN+rVV10 force constants by finite differences in our DFT code (8 atoms): 192 s on 8 vCPUs (AMD EPYC).", "r²SCAN+rVV10 force constants by finite differences in our DFT code (96 atoms): 2,575 s on 16 vCPUs (Intel Xeon)."]}